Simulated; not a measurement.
{"material": "amorphous Ti₀.₆Be₀.₄O₁.₁₆N₀.₂₉ on 4H-SiC", "family": "amorphous insulators on GaN and silicon carbide", "design": {"channel": "4H-SiC", "host": "Ti", "guest": "Be", "share": 0.4, "nitrogen": 0.2}, "what": "one periodic stack of amorphous Ti₀.₆Be₀.₄O₁.₁₆N₀.₂₉ and 4H-SiC(0001), with two interfaces", "formula": "Be18Ti27C120H24N16O60Si120", "method": "Quenched from the melt with the learned potential PET-MAD, and partly relaxed in r²SCAN with the channel's inner planes held. The barriers use this stack's line-up, HSE06 edges for the channel, and dielectric-dependent PBE0 edges for the vibrating glass. The channel is two mirrored halves, whose backs are capped with hydrogen and face each other across a gap.", "check_against_measurements": {"summary": "Barriers for holes were compared with 18 photoemission values from three groups, mostly of simple oxides on GaN. A change of insulator within one group's values was 0.63 eV off, against 1.03 eV for predicting no change, but among the metal oxides alone it was hardly better than predicting no change. Barriers for electrons failed the same check (1.6 eV off, no better than no change), and oxynitrides, the interface's own dipole and the other properties are unchecked.", "properties": {"barrier for holes": {"bar": "missed, with an error in a change of 0.63 eV, where 0.5 was allowed and predicting no change gives 1.03", "least_change_taken_as_resolved": "0.65 eV"}}, "failed": {"barrier for electrons": "an error in a change of 1.63 eV, against a bar of 0.50 and 1.60 for predicting no change"}}, "known_limit": "Against 12 measured cases on GaN and SiC, ten of this method's conduction edges were within about 0.8 eV, as often high as low. MgO's was about 3 eV too low, and that of an oxide of Al and Ti 1.5 eV too high. So a change in the barrier for electrons between insulators was no better than predicting none.", "caveats": ["By our own rule, a cell is partly crystallised if its cations' strongest Bragg peak is over half a perfect crystal's. Glassy ones have 0.15 to 0.4 of it, and some lie between.", "The hybrid's gaps of these glasses can miss those of real films by about 2 eV either way. Silica's is 9.9 eV against a measured 8.9 (Afanas'ev and Stesmans, 2000), and MgO's barriers on GaN are 2.3 eV for holes and 0.1 for electrons, against a measured 1.2 and 2.8 (Supardan and colleagues, 2019)."], "quench_ps": 14.1, "partly_crystallised": false, "strongest_bragg_peak_of_the_cations": 0.157, "barriers_ev": {"electrons": -0.856, "holes": 1.421}, "r2scan_gap_at_one_k_point_ev": 1.463, "largest_force_left_ev_angstrom": 0.117, "structure_from_learned_potential": {"lattice_angstrom": [[9.228, 5.328, 0.0], [-9.228, 5.328, 0.0], [0.0, 0.0, 42.552]], "sites_fractional": [["Si", 0.0005, 0.5052, 0.644], ["Si", 0.1654, 0.8354, 0.6433], ["Si", 0.9943, 0.012, 0.6438], ["Si", 0.1664, 0.3413, 0.6427], ["Si", 0.3336, 0.6764, 0.6442], ["Si", 0.3289, 0.1715, 0.6446], ["Si", 0.4981, 0.5068, 0.6444], ["Si", 0.6634, 0.8421, 0.6435], ["Si", 0.4965, 0.0108, 0.6465], ["Si", 0.6653, 0.3412, 0.6444], ["Si", 0.8294, 0.6696, 0.6444], ["Si", 0.8286, 0.1714, 0.645], ["C", 0.1655, 0.6699, 0.6284], ["C", 0.3306, 0.005, 0.6297], ["C", 0.165, 0.1733, 0.6289], ["C", 0.3333, 0.5078, 0.6292], ["C", 0.4981, 0.8439, 0.6296], ["C", 0.4979, 0.3386, 0.6297], ["C", 0.6653, 0.6728, 0.6297], ["C", 0.829, 0.0063, 0.6285], ["C", 0.6636, 0.1732, 0.6303], ["C", 0.8333, 0.5054, 0.6294], ["C", 0.9971, 0.8399, 0.6312], ["C", 0.9972, 0.3362, 0.6296], ["Si", 0.1667, 0.667, 0.5846], ["Si", 0.3334, 0.0008, 0.5852], ["Si", 0.1666, 0.1678, 0.5847], ["Si", 0.3336, 0.5014, 0.5848], ["Si", 0.4996, 0.8358, 0.5852], ["Si", 0.4995, 0.3341, 0.5852], ["Si", 0.6663, 0.6674, 0.5851], ["Si", 0.8325, 0.0012, 0.5846], ["Si", 0.6658, 0.1673, 0.5854], ["Si", 0.8333, 0.5008, 0.585], ["Si", 0.9992, 0.8344, 0.5855], ["Si", 0.9993, 0.3334, 0.585], ["C", 0.1667, 0.5, 0.5702], ["C", 0.3333, 0.8333, 0.5702], ["C", 0.1667, 1.0, 0.5702], ["C", 0.3333, 0.3333, 0.5702], ["C", 0.5, 0.6667, 0.5702], ["C", 0.5, 0.1667, 0.5702], ["C", 0.6667, 0.5, 0.5702], ["C", 0.8333, 0.8333, 0.5702], ["C", 0.6667, 1.0, 0.5702], ["C", 0.8333, 0.3333, 0.5702], ["C", 0.0, 0.6667, 0.5702], ["C", 0.0, 0.1667, 0.5702], ["Si", 0.1667, 0.5, 0.5257], ["Si", 0.3333, 0.8333, 0.5257], ["Si", 0.1667, 1.0, 0.5257], ["Si", 0.3333, 0.3333, 0.5257], ["Si", 0.5, 0.6667, 0.5257], ["Si", 0.5, 0.1667, 0.5257], ["Si", 0.6667, 0.5, 0.5257], ["Si", 0.8333, 0.8333, 0.5257], ["Si", 0.6667, 1.0, 0.5257], ["Si", 0.8333, 0.3333, 0.5257], ["Si", 0.0, 0.6667, 0.5257], ["Si", 0.0, 0.1667, 0.5257], ["C", 0.1667, 0.6667, 0.5109], ["C", 0.3333, 0.0, 0.5109], ["C", 0.1667, 0.1667, 0.5109], ["C", 0.3333, 0.5, 0.5109], ["C", 0.5, 0.8333, 0.5109], ["C", 0.5, 0.3333, 0.5109], ["C", 0.6667, 0.6667, 0.5109], ["C", 0.8333, 0.0, 0.5109], ["C", 0.6667, 0.1667, 0.5109], ["C", 0.8333, 0.5, 0.5109], ["C", 0.0, 0.8333, 0.5109], ["C", 0.0, 0.3333, 0.5109], ["Si", 0.1667, 0.6667, 0.4665], ["Si", 0.3333, 0.0, 0.4665], ["Si", 0.1667, 0.1667, 0.4665], ["Si", 0.3333, 0.5, 0.4665], ["Si", 0.5, 0.8333, 0.4665], ["Si", 0.5, 0.3333, 0.4665], ["Si", 0.6667, 0.6667, 0.4665], ["Si", 0.8333, 0.0, 0.4665], ["Si", 0.6667, 0.1667, 0.4665], ["Si", 0.8333, 0.5, 0.4665], ["Si", 0.0, 0.8333, 0.4665], ["Si", 0.0, 0.3333, 0.4665], ["C", 1.0, 0.5, 0.4518], ["C", 0.1667, 0.8333, 0.4518], ["C", 0.0, 0.0, 0.4518], ["C", 0.1667, 0.3333, 0.4518], ["C", 0.3333, 0.6667, 0.4518], ["C", 0.3333, 0.1667, 0.4518], ["C", 0.5, 0.5, 0.4518], ["C", 0.6667, 0.8333, 0.4518], ["C", 0.5, 1.0, 0.4518], ["C", 0.6667, 0.3333, 0.4518], ["C", 0.8333, 0.6667, 0.4518], ["C", 0.8333, 0.1667, 0.4518], ["Si", 1.0, 0.5, 0.4073], ["Si", 0.1667, 0.8333, 0.4073], ["Si", 0.0, 0.0, 0.4073], ["Si", 0.1667, 0.3333, 0.4073], ["Si", 0.3333, 0.6667, 0.4073], ["Si", 0.3333, 0.1667, 0.4073], ["Si", 0.5, 0.5, 0.4073], ["Si", 0.6667, 0.8333, 0.4073], ["Si", 0.5, 1.0, 0.4073], ["Si", 0.6667, 0.3333, 0.4073], ["Si", 0.8333, 0.6667, 0.4073], ["Si", 0.8333, 0.1667, 0.4073], ["C", 0.1667, 0.6667, 0.3925], ["C", 0.3333, 0.0, 0.3925], ["C", 0.1667, 0.1667, 0.3925], ["C", 0.3333, 0.5, 0.3925], ["C", 0.5, 0.8333, 0.3925], ["C", 0.5, 0.3333, 0.3925], ["C", 0.6667, 0.6667, 0.3925], ["C", 0.8333, 0.0, 0.3925], ["C", 0.6667, 0.1667, 0.3925], ["C", 0.8333, 0.5, 0.3925], ["C", 0.0, 0.8333, 0.3925], ["C", 0.0, 0.3333, 0.3925], ["H", 0.1667, 0.6667, 0.3674], ["H", 0.3333, 0.0, 0.3674], ["H", 0.1667, 0.1667, 0.3674], ["H", 0.3333, 0.5, 0.3674], ["H", 0.5, 0.8333, 0.3674], ["H", 0.5, 0.3333, 0.3674], ["H", 0.6667, 0.6667, 0.3674], ["H", 0.8333, 0.0, 0.3674], ["H", 0.6667, 0.1667, 0.3674], ["H", 0.8333, 0.5, 0.3674], ["H", 0.0, 0.8333, 0.3674], ["H", 0.0, 0.3333, 0.3674], ["Si", 0.0038, 0.4993, 0.0007], ["Si", 0.164, 0.8307, 0.9993], ["Si", 0.9994, 0.0005, 0.9999], ["Si", 0.1714, 0.335, 0.0016], ["Si", 0.3417, 0.6693, 0.9994], ["Si", 0.3304, 0.1645, 0.999], ["Si", 0.503, 0.497, 0.9997], ["Si", 0.673, 0.8406, 0.996], ["Si", 0.5039, 0.9996, 0.0002], ["Si", 0.6654, 0.328, 0.0002], ["Si", 0.8323, 0.6626, 0.0003], ["Si", 0.8427, 0.1702, 0.0005], ["C", 0.171, 0.6678, 0.014], ["C", 0.3338, 0.9988, 0.0133], ["C", 0.1677, 0.1659, 0.0151], ["C", 0.3386, 0.5015, 0.0148], ["C", 0.5049, 0.835, 0.0146], ["C", 0.4995, 0.3291, 0.0148], ["C", 0.6677, 0.6683, 0.0131], ["C", 0.8356, 0.0011, 0.0151], ["C", 0.6708, 0.166, 0.0145], ["C", 0.8333, 0.4964, 0.0148], ["C", 0.999, 0.8319, 0.0146], ["C", 0.005, 0.3353, 0.0162], ["Si", 0.1678, 0.6673, 0.0588], ["Si", 0.3332, 0.9997, 0.0586], ["Si", 0.1667, 0.1664, 0.0593], ["Si", 0.3346, 0.5007, 0.0591], ["Si", 0.5014, 0.8337, 0.0587], ["Si", 0.4996, 0.3324, 0.0591], ["Si", 0.6668, 0.6677, 0.0582], ["Si", 0.8332, 0.9997, 0.0589], ["Si", 0.6676, 0.1665, 0.0591], ["Si", 0.833, 0.4992, 0.0591], ["Si", 0.9995, 0.8331, 0.059], ["Si", 0.0007, 0.3334, 0.0597], ["C", 0.1667, 0.5, 0.0738], ["C", 0.3333, 0.8333, 0.0738], ["C", 0.1667, 1.0, 0.0738], ["C", 0.3333, 0.3333, 0.0738], ["C", 0.5, 0.6667, 0.0738], ["C", 0.5, 0.1667, 0.0738], ["C", 0.6667, 0.5, 0.0738], ["C", 0.8333, 0.8333, 0.0738], ["C", 0.6667, 1.0, 0.0738], ["C", 0.8333, 0.3333, 0.0738], ["C", 0.0, 0.6667, 0.0738], ["C", 0.0, 0.1667, 0.0738], ["Si", 0.1667, 0.5, 0.1183], ["Si", 0.3333, 0.8333, 0.1183], ["Si", 0.1667, 1.0, 0.1183], ["Si", 0.3333, 0.3333, 0.1183], ["Si", 0.5, 0.6667, 0.1183], ["Si", 0.5, 0.1667, 0.1183], ["Si", 0.6667, 0.5, 0.1183], ["Si", 0.8333, 0.8333, 0.1183], ["Si", 0.6667, 1.0, 0.1183], ["Si", 0.8333, 0.3333, 0.1183], ["Si", 0.0, 0.6667, 0.1183], ["Si", 0.0, 0.1667, 0.1183], ["C", 0.1667, 0.6667, 0.1332], ["C", 0.3333, 0.0, 0.1332], ["C", 0.1667, 0.1667, 0.1332], ["C", 0.3333, 0.5, 0.1332], ["C", 0.5, 0.8333, 0.1332], ["C", 0.5, 0.3333, 0.1332], ["C", 0.6667, 0.6667, 0.1332], ["C", 0.8333, 0.0, 0.1332], ["C", 0.6667, 0.1667, 0.1332], ["C", 0.8333, 0.5, 0.1332], ["C", 0.0, 0.8333, 0.1332], ["C", 0.0, 0.3333, 0.1332], ["Si", 0.1667, 0.6667, 0.1775], ["Si", 0.3333, 0.0, 0.1775], ["Si", 0.1667, 0.1667, 0.1775], ["Si", 0.3333, 0.5, 0.1775], ["Si", 0.5, 0.8333, 0.1775], ["Si", 0.5, 0.3333, 0.1775], ["Si", 0.6667, 0.6667, 0.1775], ["Si", 0.8333, 0.0, 0.1775], ["Si", 0.6667, 0.1667, 0.1775], ["Si", 0.8333, 0.5, 0.1775], ["Si", 0.0, 0.8333, 0.1775], ["Si", 0.0, 0.3333, 0.1775], ["C", 1.0, 0.5, 0.1922], ["C", 0.1667, 0.8333, 0.1922], ["C", 0.0, 0.0, 0.1922], ["C", 0.1667, 0.3333, 0.1922], ["C", 0.3333, 0.6667, 0.1922], ["C", 0.3333, 0.1667, 0.1922], ["C", 0.5, 0.5, 0.1922], ["C", 0.6667, 0.8333, 0.1922], ["C", 0.5, 1.0, 0.1922], ["C", 0.6667, 0.3333, 0.1922], ["C", 0.8333, 0.6667, 0.1922], ["C", 0.8333, 0.1667, 0.1922], ["Si", 1.0, 0.5, 0.2367], ["Si", 0.1667, 0.8333, 0.2367], ["Si", 0.0, 0.0, 0.2367], ["Si", 0.1667, 0.3333, 0.2367], ["Si", 0.3333, 0.6667, 0.2367], ["Si", 0.3333, 0.1667, 0.2367], ["Si", 0.5, 0.5, 0.2367], ["Si", 0.6667, 0.8333, 0.2367], ["Si", 0.5, 1.0, 0.2367], ["Si", 0.6667, 0.3333, 0.2367], ["Si", 0.8333, 0.6667, 0.2367], ["Si", 0.8333, 0.1667, 0.2367], ["C", 0.1667, 0.6667, 0.2515], ["C", 0.3333, 0.0, 0.2515], ["C", 0.1667, 0.1667, 0.2515], ["C", 0.3333, 0.5, 0.2515], ["C", 0.5, 0.8333, 0.2515], ["C", 0.5, 0.3333, 0.2515], ["C", 0.6667, 0.6667, 0.2515], ["C", 0.8333, 0.0, 0.2515], ["C", 0.6667, 0.1667, 0.2515], ["C", 0.8333, 0.5, 0.2515], ["C", 0.0, 0.8333, 0.2515], ["C", 0.0, 0.3333, 0.2515], ["H", 0.1667, 0.6667, 0.2767], ["H", 0.3333, 0.0, 0.2767], ["H", 0.1667, 0.1667, 0.2767], ["H", 0.3333, 0.5, 0.2767], ["H", 0.5, 0.8333, 0.2767], ["H", 0.5, 0.3333, 0.2767], ["H", 0.6667, 0.6667, 0.2767], ["H", 0.8333, 0.0, 0.2767], ["H", 0.6667, 0.1667, 0.2767], ["H", 0.8333, 0.5, 0.2767], ["H", 0.0, 0.8333, 0.2767], ["H", 0.0, 0.3333, 0.2767], ["Ti", 0.5839, 0.548, 0.8198], ["N", 0.8948, 0.6885, 0.7517], ["O", 0.0546, 0.3717, 0.914], ["O", 0.8109, 0.9945, 0.8087], ["Ti", 0.5072, 0.7032, 0.7084], ["O", 0.6647, 0.6381, 0.9094], ["O", 0.4135, 0.0779, 0.7963], ["O", 0.8753, 0.1866, 0.962], ["O", 0.2683, 0.9578, 0.9065], ["O", 0.1801, 0.079, 0.839], ["Ti", 0.3157, 0.3296, 0.9318], ["Be", 0.4063, 0.109, 0.7064], ["N", 0.5046, 0.3552, 0.9055], ["N", 0.978, 0.8278, 0.913], ["Ti", 0.9879, 0.674, 0.9324], ["O", 0.1294, 0.9464, 0.7792], ["Be", 0.6565, 0.3755, 0.7543], ["O", 0.1743, 0.3584, 0.6825], ["Be", 0.6573, 0.4985, 0.6982], ["O", 0.5158, 0.0049, 0.9611], ["O", 0.1279, 0.7026, 0.736], ["O", 0.0554, 0.916, 0.7184], ["O", 0.4327, 0.8006, 0.9115], ["Be", 0.3451, 0.4672, 0.7779], ["O", 0.4254, 0.3851, 0.8444], ["Be", 0.523, 0.8627, 0.9458], ["O", 0.665, 0.3525, 0.6834], ["O", 0.0565, 0.3922, 0.7341], ["O", 0.9379, 0.4604, 0.8441], ["O", 0.6469, 0.3063, 0.9611], ["Ti", 0.1026, 0.2639, 0.7552], ["O", 0.8528, 0.2427, 0.8799], ["Be", 0.3677, 0.6417, 0.9267], ["O", 0.6592, 0.4132, 0.7922], ["Ti", 0.5006, 0.5201, 0.884], ["Ti", 0.7996, 0.0063, 0.7101], ["O", 0.1725, 0.3444, 0.963], ["O", 0.6398, 0.4947, 0.7347], ["N", 0.9837, 0.2873, 0.7886], ["Ti", 0.739, 0.3805, 0.8269], ["O", 0.8003, 0.3589, 0.7429], ["N", 0.5013, 0.5092, 0.6856], ["O", 0.7533, 0.7224, 0.805], ["Be", 0.55, 0.2441, 0.8884], ["O", 0.2706, 0.6672, 0.8575], ["O", 0.1652, 0.8154, 0.6812], ["Ti", 0.6619, 0.4738, 0.9325], ["N", 0.1693, 0.1763, 0.9076], ["O", 0.5138, 0.5589, 0.781], ["N", 0.8135, 0.1672, 0.6858], ["Ti", 0.7092, 0.6649, 0.7603], ["O", 0.1393, 0.8238, 0.9609], ["Be", 0.129, 0.0696, 0.701], ["O", 0.3722, 0.6884, 0.9615], ["O", 0.1118, 0.6523, 0.903], ["Ti", 0.6777, 0.8688, 0.8379], ["O", 0.8247, 0.6349, 0.9619], ["Ti", 0.373, 0.7466, 0.7836], ["Ti", 0.9536, 0.4504, 0.8892], ["Be", 0.1712, 0.0038, 0.7453], ["O", 0.2413, 0.7953, 0.793], ["O", 0.8162, 0.8354, 0.8606], ["O", 0.0098, 0.5019, 0.6821], ["O", 0.9308, 0.0915, 0.7473], ["Ti", 0.2958, 0.8054, 0.8858], ["O", 0.5282, 0.8835, 0.8074], ["Ti", 0.0189, 0.2125, 0.8913], ["O", 0.7067, 0.1916, 0.8054], ["O", 0.5332, 0.2166, 0.7374], ["N", 0.3566, 0.5018, 0.9091], ["N", 0.5288, 0.6607, 0.8463], ["Be", 0.8492, 0.027, 0.9484], ["O", 0.6938, 0.7946, 0.7378], ["Be", 0.0807, 0.4274, 0.6993], ["O", 0.988, 0.0431, 0.6817], ["Ti", 0.8046, 0.1133, 0.7809], ["O", 0.9919, 0.524, 0.7865], ["O", 0.01, 0.4891, 0.9626], ["O", 0.1061, 0.3104, 0.85], ["Ti", 0.2381, 0.2644, 0.8322], ["O", 0.3097, 0.1591, 0.9601], ["Be", 0.5879, 0.1536, 0.9429], ["O", 0.3168, 0.9931, 0.7344], ["Be", 0.6964, 0.123, 0.8847], ["O", 0.4866, 0.0334, 0.6859], ["Be", 0.429, 0.0932, 0.76], ["N", 0.4245, 0.7741, 0.7411], ["O", 0.6903, 0.0651, 0.7394], ["Be", 0.0251, 0.3517, 0.9508], ["N", 0.6843, 0.8755, 0.9561], ["Ti", 0.3309, 0.3504, 0.7056], ["O", 0.637, 0.9921, 0.8604], ["O", 0.7368, 0.5459, 0.845], ["Be", 0.9535, 0.4101, 0.7583], ["Be", 0.3617, 0.6247, 0.8381], ["O", 0.3137, 0.4404, 0.7404], ["O", 0.0169, 0.7702, 0.8239], ["Ti", 0.9895, 0.7275, 0.7122], ["Ti", 0.0757, 0.444, 0.8161], ["O", 0.5974, 0.1504, 0.9073], ["Ti", 0.8157, 0.8348, 0.9053], ["N", 0.6606, 0.8525, 0.6836], ["N", 0.8326, 0.4909, 0.9112], ["N", 0.3115, 0.1687, 0.685], ["Ti", 0.6991, 0.2148, 0.7138], ["O", 0.3495, 0.9435, 0.8491], ["O", 0.591, 0.2383, 0.8522], ["N", 0.2793, 0.5537, 0.8028], ["O", 0.8692, 0.0346, 0.9095], ["N", 0.3487, 0.6938, 0.6844], ["Ti", 0.5245, 0.0523, 0.8269], ["Ti", 0.3056, 0.8093, 0.7143], ["Ti", 0.2044, 0.9436, 0.818], ["O", 0.2446, 0.2948, 0.7901], ["O", 0.1922, 0.1677, 0.7334], ["O", 0.5026, 0.4717, 0.9617], ["Ti", 0.037, 0.7161, 0.7794], ["Be", 0.8549, 0.7293, 0.8352], ["O", 0.8188, 0.647, 0.6836], ["Ti", 0.1593, 0.0039, 0.9289], ["O", 0.991, 0.006, 0.9617]]}, "structure_after_r2scan": {"lattice_angstrom": [[9.228, 5.328, 0.0], [-9.228, 5.328, 0.0], [0.0, 0.0, 42.552]], "sites_fractional": [["Si", 0.0008, 0.5012, 0.6441], ["Si", 0.1652, 0.8308, 0.6433], ["Si", 0.9947, 0.0074, 0.6437], ["Si", 0.1664, 0.3373, 0.6425], ["Si", 0.3339, 0.6716, 0.644], ["Si", 0.3288, 0.1672, 0.6443], ["Si", 0.4983, 0.5023, 0.6442], ["Si", 0.6635, 0.8376, 0.6437], ["Si", 0.4954, 0.0053, 0.646], ["Si", 0.6656, 0.3365, 0.6442], ["Si", 0.8298, 0.6651, 0.6445], ["Si", 0.8285, 0.167, 0.6448], ["C", 0.1655, 0.6663, 0.6284], ["C", 0.33, 0.0008, 0.6295], ["C", 0.1647, 0.1697, 0.6289], ["C", 0.3332, 0.5035, 0.629], ["C", 0.4984, 0.8399, 0.6295], ["C", 0.4982, 0.3347, 0.6296], ["C", 0.6655, 0.6691, 0.6298], ["C", 0.8293, 0.0024, 0.6286], ["C", 0.6632, 0.1688, 0.6302], ["C", 0.8335, 0.5015, 0.6294], ["C", 0.9973, 0.8363, 0.6313], ["C", 0.9973, 0.3328, 0.6296], ["Si", 0.1667, 0.6663, 0.5846], ["Si", 0.3331, 1.0, 0.5851], ["Si", 0.1664, 0.1671, 0.5847], ["Si", 0.3335, 0.5007, 0.5848], ["Si", 0.4996, 0.835, 0.5851], ["Si", 0.4997, 0.3334, 0.5852], ["Si", 0.6664, 0.6668, 0.5851], ["Si", 0.8325, 0.0004, 0.5847], ["Si", 0.6657, 0.1665, 0.5853], ["Si", 0.8334, 0.5001, 0.585], ["Si", 0.9992, 0.8337, 0.5855], ["Si", 0.9992, 0.3327, 0.5849], ["C", 0.1667, 0.5, 0.5702], ["C", 0.3333, 0.8333, 0.5702], ["C", 0.1667, 1.0, 0.5702], ["C", 0.3333, 0.3333, 0.5702], ["C", 0.5, 0.6667, 0.5702], ["C", 0.5, 0.1667, 0.5702], ["C", 0.6667, 0.5, 0.5702], ["C", 0.8333, 0.8333, 0.5702], ["C", 0.6667, 1.0, 0.5702], ["C", 0.8333, 0.3333, 0.5702], ["C", 0.0, 0.6667, 0.5702], ["C", 0.0, 0.1667, 0.5702], ["Si", 0.1667, 0.5, 0.5257], ["Si", 0.3333, 0.8333, 0.5257], ["Si", 0.1667, 1.0, 0.5257], ["Si", 0.3333, 0.3333, 0.5257], ["Si", 0.5, 0.6667, 0.5257], ["Si", 0.5, 0.1667, 0.5257], ["Si", 0.6667, 0.5, 0.5257], ["Si", 0.8333, 0.8333, 0.5257], ["Si", 0.6667, 1.0, 0.5257], ["Si", 0.8333, 0.3333, 0.5257], ["Si", 0.0, 0.6667, 0.5257], ["Si", 0.0, 0.1667, 0.5257], ["C", 0.1667, 0.6667, 0.5109], ["C", 0.3333, 0.0, 0.5109], ["C", 0.1667, 0.1667, 0.5109], ["C", 0.3333, 0.5, 0.5109], ["C", 0.5, 0.8333, 0.5109], ["C", 0.5, 0.3333, 0.5109], ["C", 0.6667, 0.6667, 0.5109], ["C", 0.8333, 0.0, 0.5109], ["C", 0.6667, 0.1667, 0.5109], ["C", 0.8333, 0.5, 0.5109], ["C", 0.0, 0.8333, 0.5109], ["C", 0.0, 0.3333, 0.5109], ["Si", 0.1667, 0.6667, 0.4665], ["Si", 0.3333, 0.0, 0.4665], ["Si", 0.1667, 0.1667, 0.4665], ["Si", 0.3333, 0.5, 0.4665], ["Si", 0.5, 0.8333, 0.4665], ["Si", 0.5, 0.3333, 0.4665], ["Si", 0.6667, 0.6667, 0.4665], ["Si", 0.8333, 0.0, 0.4665], ["Si", 0.6667, 0.1667, 0.4665], ["Si", 0.8333, 0.5, 0.4665], ["Si", 0.0, 0.8333, 0.4665], ["Si", 0.0, 0.3333, 0.4665], ["C", 1.0, 0.5, 0.4518], ["C", 0.1667, 0.8333, 0.4518], ["C", 0.0, 0.0, 0.4518], ["C", 0.1667, 0.3333, 0.4518], ["C", 0.3333, 0.6667, 0.4518], ["C", 0.3333, 0.1667, 0.4518], ["C", 0.5, 0.5, 0.4518], ["C", 0.6667, 0.8333, 0.4518], ["C", 0.5, 1.0, 0.4518], ["C", 0.6667, 0.3333, 0.4518], ["C", 0.8333, 0.6667, 0.4518], ["C", 0.8333, 0.1667, 0.4518], ["Si", 1.0, 0.5, 0.4073], ["Si", 0.1667, 0.8333, 0.4073], ["Si", 0.0, 0.0, 0.4073], ["Si", 0.1667, 0.3333, 0.4073], ["Si", 0.3333, 0.6667, 0.4073], ["Si", 0.3333, 0.1667, 0.4073], ["Si", 0.5, 0.5, 0.4073], ["Si", 0.6667, 0.8333, 0.4073], ["Si", 0.5, 1.0, 0.4073], ["Si", 0.6667, 0.3333, 0.4073], ["Si", 0.8333, 0.6667, 0.4073], ["Si", 0.8333, 0.1667, 0.4073], ["C", 0.1667, 0.6667, 0.3925], ["C", 0.3333, 0.0, 0.3925], ["C", 0.1667, 0.1667, 0.3925], ["C", 0.3333, 0.5, 0.3925], ["C", 0.5, 0.8333, 0.3925], ["C", 0.5, 0.3333, 0.3925], ["C", 0.6667, 0.6667, 0.3925], ["C", 0.8333, 0.0, 0.3925], ["C", 0.6667, 0.1667, 0.3925], ["C", 0.8333, 0.5, 0.3925], ["C", 0.0, 0.8333, 0.3925], ["C", 0.0, 0.3333, 0.3925], ["H", 0.1667, 0.6667, 0.3674], ["H", 0.3333, 0.0, 0.3674], ["H", 0.1667, 0.1667, 0.3674], ["H", 0.3333, 0.5, 0.3674], ["H", 0.5, 0.8333, 0.3674], ["H", 0.5, 0.3333, 0.3674], ["H", 0.6667, 0.6667, 0.3674], ["H", 0.8333, 0.0, 0.3674], ["H", 0.6667, 0.1667, 0.3674], ["H", 0.8333, 0.5, 0.3674], ["H", 0.0, 0.8333, 0.3674], ["H", 0.0, 0.3333, 0.3674], ["Si", 0.0031, 0.4972, 0.0008], ["Si", 0.1634, 0.8285, 0.9997], ["Si", 0.9989, 0.998, 0.9999], ["Si", 0.1709, 0.3329, 0.0017], ["Si", 0.3406, 0.6671, 0.9997], ["Si", 0.3298, 0.1621, 0.9994], ["Si", 0.5023, 0.4943, 0.9998], ["Si", 0.6721, 0.8378, 0.9961], ["Si", 0.5024, 0.9971, 0.0004], ["Si", 0.6643, 0.3251, 0.0004], ["Si", 0.8314, 0.6596, 0.0002], ["Si", 0.8416, 0.1679, 0.0005], ["C", 0.1704, 0.6658, 0.014], ["C", 0.333, 0.9968, 0.0134], ["C", 0.167, 0.1639, 0.0151], ["C", 0.338, 0.4995, 0.0147], ["C", 0.5039, 0.833, 0.0146], ["C", 0.499, 0.3271, 0.0148], ["C", 0.6672, 0.6659, 0.0129], ["C", 0.8351, 0.9992, 0.015], ["C", 0.6701, 0.1636, 0.0145], ["C", 0.8328, 0.4941, 0.0147], ["C", 0.9981, 0.8296, 0.0144], ["C", 0.0042, 0.3334, 0.016], ["Si", 0.1676, 0.6668, 0.0588], ["Si", 0.333, 0.9993, 0.0587], ["Si", 0.1665, 0.166, 0.0592], ["Si", 0.3345, 0.5003, 0.0591], ["Si", 0.5013, 0.8334, 0.0588], ["Si", 0.4994, 0.3319, 0.0591], ["Si", 0.6666, 0.6672, 0.0582], ["Si", 0.8331, 0.9994, 0.0589], ["Si", 0.6675, 0.166, 0.0591], ["Si", 0.8329, 0.4986, 0.0591], ["Si", 0.9991, 0.8326, 0.0589], ["Si", 0.0005, 0.3331, 0.0597], ["C", 0.1667, 0.5, 0.0738], ["C", 0.3333, 0.8333, 0.0738], ["C", 0.1667, 1.0, 0.0738], ["C", 0.3333, 0.3333, 0.0738], ["C", 0.5, 0.6667, 0.0738], ["C", 0.5, 0.1667, 0.0738], ["C", 0.6667, 0.5, 0.0738], ["C", 0.8333, 0.8333, 0.0738], ["C", 0.6667, 1.0, 0.0738], ["C", 0.8333, 0.3333, 0.0738], ["C", 0.0, 0.6667, 0.0738], ["C", 0.0, 0.1667, 0.0738], ["Si", 0.1667, 0.5, 0.1183], ["Si", 0.3333, 0.8333, 0.1183], ["Si", 0.1667, 1.0, 0.1183], ["Si", 0.3333, 0.3333, 0.1183], ["Si", 0.5, 0.6667, 0.1183], ["Si", 0.5, 0.1667, 0.1183], ["Si", 0.6667, 0.5, 0.1183], ["Si", 0.8333, 0.8333, 0.1183], ["Si", 0.6667, 1.0, 0.1183], ["Si", 0.8333, 0.3333, 0.1183], ["Si", 0.0, 0.6667, 0.1183], ["Si", 0.0, 0.1667, 0.1183], ["C", 0.1667, 0.6667, 0.1332], ["C", 0.3333, 0.0, 0.1332], ["C", 0.1667, 0.1667, 0.1332], ["C", 0.3333, 0.5, 0.1332], ["C", 0.5, 0.8333, 0.1332], ["C", 0.5, 0.3333, 0.1332], ["C", 0.6667, 0.6667, 0.1332], ["C", 0.8333, 0.0, 0.1332], ["C", 0.6667, 0.1667, 0.1332], ["C", 0.8333, 0.5, 0.1332], ["C", 0.0, 0.8333, 0.1332], ["C", 0.0, 0.3333, 0.1332], ["Si", 0.1667, 0.6667, 0.1775], ["Si", 0.3333, 0.0, 0.1775], ["Si", 0.1667, 0.1667, 0.1775], ["Si", 0.3333, 0.5, 0.1775], ["Si", 0.5, 0.8333, 0.1775], ["Si", 0.5, 0.3333, 0.1775], ["Si", 0.6667, 0.6667, 0.1775], ["Si", 0.8333, 0.0, 0.1775], ["Si", 0.6667, 0.1667, 0.1775], ["Si", 0.8333, 0.5, 0.1775], ["Si", 0.0, 0.8333, 0.1775], ["Si", 0.0, 0.3333, 0.1775], ["C", 1.0, 0.5, 0.1922], ["C", 0.1667, 0.8333, 0.1922], ["C", 0.0, 0.0, 0.1922], ["C", 0.1667, 0.3333, 0.1922], ["C", 0.3333, 0.6667, 0.1922], ["C", 0.3333, 0.1667, 0.1922], ["C", 0.5, 0.5, 0.1922], ["C", 0.6667, 0.8333, 0.1922], ["C", 0.5, 1.0, 0.1922], ["C", 0.6667, 0.3333, 0.1922], ["C", 0.8333, 0.6667, 0.1922], ["C", 0.8333, 0.1667, 0.1922], ["Si", 1.0, 0.5, 0.2367], ["Si", 0.1667, 0.8333, 0.2367], ["Si", 0.0, 0.0, 0.2367], ["Si", 0.1667, 0.3333, 0.2367], ["Si", 0.3333, 0.6667, 0.2367], ["Si", 0.3333, 0.1667, 0.2367], ["Si", 0.5, 0.5, 0.2367], ["Si", 0.6667, 0.8333, 0.2367], ["Si", 0.5, 1.0, 0.2367], ["Si", 0.6667, 0.3333, 0.2367], ["Si", 0.8333, 0.6667, 0.2367], ["Si", 0.8333, 0.1667, 0.2367], ["C", 0.1667, 0.6667, 0.2515], ["C", 0.3333, 0.0, 0.2515], ["C", 0.1667, 0.1667, 0.2515], ["C", 0.3333, 0.5, 0.2515], ["C", 0.5, 0.8333, 0.2515], ["C", 0.5, 0.3333, 0.2515], ["C", 0.6667, 0.6667, 0.2515], ["C", 0.8333, 0.0, 0.2515], ["C", 0.6667, 0.1667, 0.2515], ["C", 0.8333, 0.5, 0.2515], ["C", 0.0, 0.8333, 0.2515], ["C", 0.0, 0.3333, 0.2515], ["H", 0.1667, 0.6667, 0.2767], ["H", 0.3333, 0.0, 0.2767], ["H", 0.1667, 0.1667, 0.2767], ["H", 0.3333, 0.5, 0.2767], ["H", 0.5, 0.8333, 0.2767], ["H", 0.5, 0.3333, 0.2767], ["H", 0.6667, 0.6667, 0.2767], ["H", 0.8333, 0.0, 0.2767], ["H", 0.6667, 0.1667, 0.2767], ["H", 0.8333, 0.5, 0.2767], ["H", 0.0, 0.8333, 0.2767], ["H", 0.0, 0.3333, 0.2767], ["Ti", 0.5885, 0.5404, 0.8208], ["N", 0.8973, 0.6789, 0.7517], ["O", 0.0543, 0.3655, 0.9142], ["O", 0.8151, 0.9859, 0.8085], ["Ti", 0.5085, 0.6935, 0.7084], ["O", 0.6653, 0.6311, 0.9092], ["O", 0.4182, 0.0667, 0.796], ["O", 0.875, 0.1833, 0.9618], ["O", 0.2652, 0.9481, 0.9061], ["O", 0.1887, 0.071, 0.8393], ["Ti", 0.3156, 0.3236, 0.9329], ["Be", 0.4032, 0.0976, 0.7056], ["N", 0.5034, 0.3471, 0.9057], ["N", 0.9784, 0.8197, 0.9134], ["Ti", 0.9906, 0.6663, 0.9335], ["O", 0.1324, 0.936, 0.7791], ["Be", 0.6602, 0.3665, 0.7544], ["O", 0.1762, 0.3527, 0.6824], ["Be", 0.6595, 0.4911, 0.6981], ["O", 0.5128, 0.0001, 0.9611], ["O", 0.1321, 0.6996, 0.736], ["O", 0.0574, 0.9101, 0.7188], ["O", 0.4319, 0.7932, 0.9112], ["Be", 0.3487, 0.4566, 0.7783], ["O", 0.4265, 0.379, 0.8446], ["Be", 0.5208, 0.8579, 0.9463], ["O", 0.6662, 0.3448, 0.6833], ["O", 0.0608, 0.3852, 0.734], ["O", 0.9407, 0.4515, 0.8437], ["O", 0.6453, 0.3015, 0.9612], ["Ti", 0.1042, 0.2552, 0.7555], ["O", 0.8541, 0.2358, 0.8796], ["Be", 0.3687, 0.6367, 0.9274], ["O", 0.6654, 0.4043, 0.7919], ["Ti", 0.4994, 0.5122, 0.8845], ["Ti", 0.8026, 0.001, 0.7097], ["O", 0.1722, 0.3413, 0.963], ["O", 0.6422, 0.4836, 0.7345], ["N", 0.9874, 0.279, 0.7886], ["Ti", 0.7421, 0.3711, 0.8269], ["O", 0.8049, 0.3509, 0.7432], ["N", 0.5017, 0.5026, 0.6856], ["O", 0.7559, 0.7131, 0.8053], ["Be", 0.5511, 0.2355, 0.8883], ["O", 0.2658, 0.6533, 0.8576], ["O", 0.1664, 0.8099, 0.6812], ["Ti", 0.6613, 0.4675, 0.9331], ["N", 0.1693, 0.1706, 0.9085], ["O", 0.5163, 0.5436, 0.7817], ["N", 0.8139, 0.16, 0.6858], ["Ti", 0.7087, 0.6508, 0.7605], ["O", 0.139, 0.8193, 0.9611], ["Be", 0.1301, 0.0629, 0.7012], ["O", 0.3715, 0.6861, 0.9617], ["O", 0.11, 0.645, 0.9033], ["Ti", 0.6824, 0.8607, 0.8382], ["O", 0.8235, 0.6298, 0.9617], ["Ti", 0.3762, 0.7377, 0.7839], ["Ti", 0.9539, 0.4439, 0.8894], ["Be", 0.1737, 0.9957, 0.7454], ["O", 0.2448, 0.7852, 0.7938], ["O", 0.8209, 0.8276, 0.8605], ["O", 0.0118, 0.4968, 0.6823], ["O", 0.9334, 0.0837, 0.7472], ["Ti", 0.2945, 0.7963, 0.8856], ["O", 0.5308, 0.8726, 0.8077], ["Ti", 0.0188, 0.2051, 0.8914], ["O", 0.7099, 0.1809, 0.8058], ["O", 0.5385, 0.2083, 0.738], ["N", 0.3576, 0.4961, 0.9097], ["N", 0.5316, 0.6536, 0.8468], ["Be", 0.8469, 0.0218, 0.9485], ["O", 0.6887, 0.7784, 0.7385], ["Be", 0.083, 0.4217, 0.6993], ["O", 0.9889, 0.0368, 0.6819], ["Ti", 0.8081, 0.1045, 0.781], ["O", 0.0011, 0.5174, 0.786], ["O", 0.0099, 0.4878, 0.9625], ["O", 0.1082, 0.2991, 0.8502], ["Ti", 0.241, 0.2551, 0.8323], ["O", 0.3088, 0.1545, 0.9602], ["Be", 0.5885, 0.1489, 0.9431], ["O", 0.3192, 0.9874, 0.7343], ["Be", 0.6994, 0.1134, 0.8853], ["O", 0.4834, 0.022, 0.6856], ["Be", 0.4312, 0.0855, 0.7599], ["N", 0.4239, 0.7648, 0.7408], ["O", 0.6934, 0.0568, 0.739], ["Be", 0.0242, 0.348, 0.951], ["N", 0.6824, 0.8725, 0.9561], ["Ti", 0.3314, 0.3445, 0.7055], ["O", 0.6412, 0.984, 0.8606], ["O", 0.7409, 0.5365, 0.8451], ["Be", 0.9583, 0.4008, 0.7586], ["Be", 0.3646, 0.6194, 0.8386], ["O", 0.3182, 0.4341, 0.7406], ["O", 0.02, 0.7612, 0.8242], ["Ti", 0.9925, 0.7218, 0.7124], ["Ti", 0.0808, 0.4382, 0.8162], ["O", 0.6008, 0.1443, 0.9075], ["Ti", 0.8169, 0.827, 0.9055], ["N", 0.6621, 0.8444, 0.6841], ["N", 0.8319, 0.4827, 0.9117], ["N", 0.3111, 0.162, 0.6848], ["Ti", 0.7014, 0.2089, 0.7143], ["O", 0.3524, 0.933, 0.8492], ["O", 0.5909, 0.2291, 0.8521], ["N", 0.2846, 0.5455, 0.8031], ["O", 0.8679, 0.0268, 0.9095], ["N", 0.3513, 0.6851, 0.6843], ["Ti", 0.5282, 0.0443, 0.8271], ["Ti", 0.3101, 0.8031, 0.7136], ["Ti", 0.2055, 0.9315, 0.8183], ["O", 0.247, 0.2855, 0.7901], ["O", 0.1962, 0.1611, 0.7338], ["O", 0.5021, 0.4678, 0.9616], ["Ti", 0.0413, 0.7087, 0.7788], ["Be", 0.8579, 0.722, 0.8351], ["O", 0.8197, 0.6406, 0.6837], ["Ti", 0.1586, 0.997, 0.9292], ["O", 0.9895, 0.0009, 0.9615]]}, "definitions": "The barrier for holes is the channel's valence edge less the insulator's, and that for electrons is the insulator's conduction edge less the channel's. By our own rule, the glass's valence edge passes over one filled level for every 20 anions, which in oxides usually puts it 0.2 to 0.7 eV under the highest, and with nitrogen can put it further. Its conduction edge passes over up to as many empty levels that are spread over fewer than ten atoms.", "run_times": ["r²SCAN and HSE06 on the channel's crystal (8 atoms): 8 s on 16 vCPUs (Intel Xeon).", "melt, quench and vibrations of the glass with PET-MAD, 6 runs (118 atoms): 3,501 to 4,304 s each on 4 vCPUs (AMD EPYC).", "r²SCAN relaxation of the glass in the DFT code, 6 runs (118 atoms): 172 to 465 s each on 16 vCPUs (AMD EPYC, Intel Xeon).", "levels of the glass in the DFT code, once with HSE06 and twice with dielectric-dependent PBE0, 6 runs (118 atoms): 264 to 665 s each on 16 vCPUs (AMD EPYC, Intel Xeon).", "melt and quench of the insulator on the channel with PET-MAD, 10 runs (289 atoms): 731 to 1,767 s each on 16 vCPUs (AMD EPYC, Intel Xeon).", "r²SCAN relaxation of the stack in the DFT code, 10 runs (385 atoms): 224 to 395 s each on 16 vCPUs (Intel Xeon)."]}